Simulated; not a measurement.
{"formula": "Mg7Ga2", "space_group": "P-31m", "property": "Bader charges", "method": {"name": "r²SCAN, with Bader's analysis of the density", "program": "our DFT code", "known_error": "In our tests on over 100 crystals, our DFT code's and VASP's mean charges of an element differed by 0.01 e in the median, and by about 0.3 e at most, in perchlorates, where our DFT code's match a calculation with all the electrons."}, "notes": ["Sites are numbered by element in the order of the structure's list, and are given only where an element's atoms differ by 0.05 e or more.", "A Bader charge is not an oxidation state: in a salt it's usually smaller, and in an alloy it also counts how the atoms share the space.", "Our own script averages the atoms' charges, and gives any maximum of the density on a bond between two like atoms of a non-metal or metalloid to those atoms.", "Electrons between the atoms, as in an electride, count as an atom's unless the density has a maximum there."], "values": {"mean_charges_e": {"Mg": 0.55, "Ga": -1.93}, "charges_of_unlike_sites_e": {"Mg1": -0.21, "Mg2": 0.68}, "mean_basin_volumes_Å3": {"Mg": 16.4, "Ga": 36.6}}, "structure": {"cell": {"a": 5.452, "c": 7.316}, "sites": [["Mg", "1a", 0, 0, 0], ["Mg", "6k", 0.3406, 0, 0.3231], ["Ga", "2c", "1/3", "2/3", 0]], "relaxed_in": "r²SCAN", "starting_structure": "a calculated one from the Alexandria database"}, "ground_state": {"method": "r²SCAN", "program": "our DFT code", "energy_above_hull_meV_per_atom": 86, "magnetic_order": "none"}, "run_times": {"this_property": ["Our DFT code, r²SCAN single point with Bader charges (9 atoms, 567 k-points): 23 s on 4 vCPUs (Intel Xeon)."]}}